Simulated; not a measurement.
{"formula": "ScZrMnSi2", "space_group": "C2/m", "property": "magnetic moments under pressure", "method": {"name": "r²SCAN, from cells of slightly less and more volume with the shape and atoms relaxed, at 0 K", "program": "dft", "known_error": "In our tests of r²SCAN on three strongly magnetic metals, the net moment's fall with pressure was within 12% of the measured one in two of them, but three times too small in YFe₂, and in 29 crystals whose d ln m/d ln V was 1 or more, another meta-GGA found no magnetic order in half, and typically differed by a factor of two in the rest."}, "notes": ["The remaining notes are on the crystal's structure and ground state.", "r²SCAN can give a metal moments that are too large, or that the real one lacks, and can choose the wrong order."], "values": {"log_moment_slope_with_log_volume": 1.29, "hydrostatic_bulk_modulus_GPa": 119}, "structure": {"cell": {"a": 10.169, "b": 3.93, "c": 9.555, "beta": 118.01}, "sites": [["Sc", "4i", 0.0093, 0, 0.1787], ["Zr", "4i", 0.1883, 0, 0.6063], ["Mn", "4i", 0.2793, 0, 0.1327], ["Si", "4i", 0.3666, 0, 0.9347], ["Si", "4i", 0.4816, 0, 0.6169]], "relaxed_in": "r²SCAN", "starting_structure": "a calculated one from the Open Quantum Materials Database"}, "ground_state": {"method": "r²SCAN", "program": "dft", "energy_above_hull_meV_per_atom": 20, "magnetic_order": "antiferromagnetic"}, "notes_on_the_results": {"notes": ["With 2% less and more volume (steps of 0.02 in ln V), and the shape and atoms relaxed, in the same magnetic order, the pressure changes by +2.47 and −2.27 GPa, which is a bulk modulus of 119 GPa. Each 1% of volume changes a by 0.36%, b by 0.33% and c by 0.33%, and the angles too.", "The integral of the spin density's size, which is 0.80 μB per atom, changes by −2.63% when squeezed and by +2.54% when stretched, so d ln m/d ln V is 1.29."]}, "run_times": {"this_property": ["r²SCAN relaxation in a fixed cell, 7 runs (10 atoms, 540 k-points, spin-polarised): from 41 s (1 step) to 80 s (4 steps) on 16 vCPUs (AMD EPYC), summing to 7.7 min."]}}